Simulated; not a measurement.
{"formula": "Sr3Lu(BO3)3", "space_group": "R-3", "property": "spin–orbit splittings at the band edges", "method": {"name": "r²SCAN with spin–orbit coupling", "program": "dft", "known_error": "In our tests on 11 semiconductors with no atom heavier than tellurium, r²SCAN's split-off energies were typically 5% under the measured ones (in Carrier and Wei, arXiv:cond-mat/0403409), while its gaps are usually too narrow, and its spin splittings have had only one test against measurement (Sakano et al., arXiv:1205.3005)."}, "notes": ["The bands, and so the gap, were made self-consistent with spin–orbit coupling, with no atom moved.", "The crystal has an inversion, which with time reversal keeps every level twofold, so no band's spins are split.", "r²SCAN puts lutetium's filled 4f level too high, so it may form the valence top here or mix into it, where a real crystal's doesn't.", "Coordinates of k are in the reciprocal axes of the conventional cell.", "The remaining notes are on the crystal's structure and ground state.", "The gap in r²SCAN is typically 20 to 30% too narrow, by our tests."], "values": {"r²SCAN_gap_without_the_coupling_eV": 5.47, "r²SCAN_gap_with_the_coupling_eV": 5.44, "valence_top_at": "near k = (0.67, −0.5, 0.17)", "conduction_bottom_at": "Γ", "valence_spin_splitting_meV": 0, "valence_spin_splitting_coefficient_α_eV_Å": 0, "conduction_spin_splitting_meV": 0, "conduction_spin_splitting_coefficient_α_eV_Å": 0}, "structure": {"cell": {"a": 12.281, "c": 9.32}, "sites": [["Sr", "18f", 0.0411, 0.4675, 0.3112], ["Lu", "3a", 0, 0, 0], ["Lu", "3b", 0, 0, 0.5], ["B", "18f", 0.057, 0.1988, 0.2357], ["O", "18f", 0.0004, 0.7376, 0.8118], ["O", "18f", 0.0409, 0.8784, 0.1432], ["O", "18f", 0.0555, 0.1722, 0.3805]], "relaxed_in": "r²SCAN", "starting_structure": "a guess, made by putting other elements into another crystal's structure, and relaxing or resizing it with learned potentials"}, "ground_state": {"method": "r²SCAN", "program": "dft", "energy_above_hull_meV_per_atom": 0, "magnetic_order": "none"}, "notes_on_the_results": {"notes": ["Without the coupling, neither edge is a threefold level that lies clear of the other bands, so no split-off energy is given."]}, "run_times": {"this_property": ["r²SCAN+SOC single point with band energies (32 atoms, 3×3×3 k-mesh, with a search for the band edges over many further k-points): 30 s on 16 vCPUs (Intel Xeon)."]}}